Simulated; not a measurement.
{"formula": "HfPtZn2", "space_group": "F-43m", "property": "orbital make-up of the electronic states", "method": {"name": "r²SCAN, with Löwdin's projections of the states", "program": "our DFT code", "known_error": "In our tests on 61 crystals, our DFT code and VASP agreed within 0.05 eV on a centre and 1 point on a share nine times in ten, but another choice of orbitals often changes a share by 10 to 60% of itself, and typically moves a centre by 0.1 eV, or by 0.3 for an early metal's d and 0.7 for a metal's p."}, "notes": ["Our DFT code projects the states on free atoms' orbitals, made orthogonal by Löwdin's method, and our own script averages over energy, so counts and shares are approximate.", "A shell's centre is the mean energy of the middle 80% of its filled states, over all its element's atoms, and its marks are the means around their 10% and 90% points. Its count includes its share of the bonds, so a formally empty shell has one too.", "In our tests against measurement (in arXiv:1505.05245 and arXiv:2007.11150), r²SCAN put the d states of Zn and Cd 1.6 to 3.2 eV too high.", "Energies are from the Fermi level, and states are counted down to −12 eV, or −17 for Hf 5d and Zn 3d. A shell may have gaps between its marks, so its centre is a mean and needn't be a level. Weight in a distant band can pull a mark far out, and the centre too.", "Densities of states are of both spins, and are converged to about 5%, except beside narrow peaks and in dips. Those at the Fermi level are averaged over about 0.1 eV, so beside a steep edge they take in its tail.", "The rest of the states lies in shells that aren't named, such as most elements' outer s, or in no orbital, as between the atoms. Most metals' empty p shells aren't projected on, so their neighbours' counts and shares take in part of that weight.", "These states are calculated without spin–orbit coupling, which would split Hf 5d and Pt 5d."], "caution": "The crystal's structure or ground state is in some doubt; see the notes after the results.", "structure": {"cell": {"a": 6.333}, "sites": [["Hf", "4a", 0, 0, 0], ["Pt", "4c", 0.25, 0.25, 0.25], ["Zn", "4b", 0.5, 0.5, 0.5], ["Zn", "4d", 0.75, 0.75, 0.75]], "relaxed_in": "r²SCAN", "starting_structure": "a calculated one from the Open Quantum Materials Database"}, "values": {"filled_shells": {"Hf 5d": {"electrons_per_atom": 3.7, "centre_eV": -2.63, "lower_mark_eV": -6.5, "upper_mark_eV": -0.3}, "Pt 5d": {"electrons_per_atom": 9.0, "centre_eV": -3.81, "lower_mark_eV": -5.5, "upper_mark_eV": -2.3}, "Zn 3d": {"electrons_per_atom": 10.0, "centre_eV": -7.52, "lower_mark_eV": -7.9, "upper_mark_eV": -6.9}}, "states_at_the_fermi_level_per_eV_per_atom": 0.4, "mean_states_per_eV_per_atom_in_ranges_from_the_fermi_level": {"−1.5 to 0 eV": 0.52, "−0.3 to 0 eV": 0.53, "0 to 0.3 eV": 0.2, "0 to 1.5 eV": 0.24}, "shares_at_the_fermi_level_percent": {"Hf 5d": 64, "Pt 5d": 13, "Zn 3d": 2, "the rest": 22}, "states_at_the_fermi_level_per_eV_per_atom_of_its_element": {"Hf 5d": 1.01, "Pt 5d": 0.21, "Zn 3d": 0.014}}, "ground_state": {"method": "r²SCAN", "program": "our DFT code", "energy_above_hull_meV_per_atom": 79, "magnetic_order": "none"}, "notes_on_the_results": {"notes": ["Within 1.5 eV of the Fermi level the density of states, per eV and atom and averaged over about 0.1 eV, is highest (0.59) at −1.15 eV. It stays above half of that from −2.03 to +0.08 eV, which reaches beyond those 1.5 eV. Within 1.5 eV of the Fermi level it is lowest (0.13) at +0.30 eV.", "The remaining notes are on the crystal's structure and ground state.", "Another structure of this formula, one from OQMD in space group Cmcm, lies 59 meV per atom below the crystal."]}, "run_times": {"this_property": ["Our DFT code, r²SCAN single point with density of states (4 atoms, 10×10×10 k-mesh, 18×18×18 k-mesh for the density of states): 21 s on 4 vCPUs (Intel Xeon)."]}}